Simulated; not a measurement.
{"formula": "RaHCl3", "space_group": "P2_1/c", "property": "relaxed structure and formation energy", "method": {"name": "r²SCAN+rVV10", "program": "dft", "known_error": "On compounds with a large volume per atom in our tests, it missed measured formation enthalpies by 0.06 eV per atom and volumes by 1.7% on average."}, "notes": ["DFT took every step of the relaxation. No distortion of lower symmetry was looked for, except any that an order of spins or orbitals brings, so the crystal may be unstable against one.", "The values with spin–orbit coupling rest on a further run, with no atom moved. All the others leave it out.", "The hull is built from a list of measured and predicted phases of these elements, in the same method. Most of those were relaxed by a learned potential and then loosely by DFT, which in a few left the potential's cell as it was.", "The formation energy leaves out zero-point energy, which matters with so much hydrogen.", "A label such as Cl1 counts that element's sites, in the structure's order.", "The formation energy is relative to bcc Ra, H₂ molecules and Cl₂ molecules.", "Our list of phases has no other structure of this formula, so none was compared.", "Nearly all the compounds of Ra from which the hull is built are copies of like elements' compounds, so a missing competing phase is likelier than usual.", "Radium has no stable isotope, so this crystal is radioactive.", "The gap of a halide in r²SCAN+rVV10 is typically 25 to 35% too narrow, by our tests."], "structure": {"cell": {"a": 6.84, "b": 8.602, "c": 11.217, "beta": 124.33}, "sites": [["Ra", "4e", 0.1674, 0.1234, 0.2396], ["H", "4e", 0.2697, 0.5646, 0.1084], ["Cl", "4e", 0.1143, 0.1673, 0.9453], ["Cl", "4e", 0.2893, 0.6564, 0.9671], ["Cl", "4e", 0.3236, 0.5058, 0.2388]], "relaxed_in": "r²SCAN+rVV10", "before_relaxation": {"source": "a guess, made by putting other elements into another crystal's structure, with its cell estimated from like compounds, by learned potentials and a fit to DFT's volumes", "space_group": "P2_1/c", "cell": {"a": 7.059, "b": 8.668, "c": 11.309, "beta": 125.21}, "sites": [["Ra", "4e", 0.1558, 0.1164, 0.2368], ["H", "4e", 0.2845, 0.5587, 0.1235], ["Cl", "4e", 0.112, 0.1792, 0.9459], ["Cl", "4e", 0.2922, 0.6551, 0.9729], ["Cl", "4e", 0.3369, 0.5006, 0.2519]]}}, "values": {"formation_energy_eV_per_atom": -1.993, "energy_above_hull_meV_per_atom": 43, "cohesive_energy_eV_per_atom": 3.58, "band_gap_eV": 5.78, "gap_is_direct": true, "least_direct_gap_eV": 5.78, "density_g_per_cm3": 4.06, "volume_Å3_per_atom": 27.25, "magnetic_order": "none", "formation_energy_with_spin_orbit_eV_per_atom": -1.99, "band_gap_with_spin_orbit_eV": 5.78, "least_direct_gap_with_spin_orbit_eV": 5.78, "dimensions_of_bonding": 3, "is_polar": false, "nearest_neighbours_Å": {"H–Cl": 1.39, "Ra–Cl": 3.1}, "neighbours": {"Ra": "9 Cl at 3.10 to 3.64 Å", "H": "1 Cl at 1.39 Å, facing 1 Cl at 1.84 Å (Cl–H···Cl 163°)", "Cl1": "3 Ra (1 at 3.10, 1 at 3.12 and 1 at 3.13 Å)", "Cl2": "1 H at 1.84 Å (bonded to another atom) and 3 Ra (1 at 3.25, 1 at 3.26 and 1 at 3.30 Å)", "Cl3": "1 H at 1.39 Å and 3 Ra (1 at 3.46, 1 at 3.50 and 1 at 3.64 Å)"}, "lowest_mixture_of_other_formulas": [{"formula": "RaCl2", "space_group": "Pnma", "share_of_atoms": 0.6, "formation_energy_eV_per_atom": -2.971, "structure_is_by_analogy": true}, {"formula": "HCl", "space_group": "Cmc2_1", "share_of_atoms": 0.4, "formation_energy_eV_per_atom": -0.632, "structure_is_from": "the Materials Project"}], "energy_above_that_mixture_meV_per_atom": 43, "lower_form_from_a_second_start": {"space_group": "Cmce", "cell": {"a": 9.927, "b": 11.495, "c": 9.331}, "sites": [["Ra", "8f", 0, 0.1813, 0.1382], ["H", "8d", 0.3252, 0, 0], ["Cl", "8f", 0, 0.0906, 0.8215], ["Cl", "16g", 0.1791, 0.1248, 0.4365]]}}, "notes_on_the_results": {"notes": ["Through its 9 Cl, Ra shares faces with 2 Ra, edges with 2 Ra, and corners with 8 Ra.", "Started from a learned potential's guess instead, DFT relaxes the crystal into another form, with space group Cmce and 26.62 Å³ per atom, which is 15 meV per atom lower, and which the energy above the hull doesn't count.", "Neighbours in that form: Ra has 9 Cl at 3.13 to 3.42 Å. H has 2 Cl at 1.55 Å (177° apart). Cl1 has 3 Ra (2 at 3.13 and 1 at 3.15 Å). Cl2 has 1 H at 1.55 Å and 3 Ra (1 at 3.32, 1 at 3.37 and 1 at 3.42 Å).", "The other values and the later notes are of the crystal, and not of that form.", "The relaxed crystal is itself among the listed phases, one built by analogy with a form of BaHCl₃.", "No moments survive from a start with parallel spins.", "The band gap is direct, at Γ."]}, "run_times": {"relaxation_and_ground_state": ["The learned potential PET-MAD, first guess at the structure, which DFT may not use (20 atoms): 20 s on 4 vCPUs (AMD EPYC).", "r²SCAN+rVV10 single point, 3 runs (20 atoms): from 24 s (72 k-points) to 48 s (16 k-points, spin-polarised) on 16 vCPUs (Intel Xeon), summing to 1.8 min.", "r²SCAN+rVV10 single point (20 atoms, 12 k-points): 61 s on 4 vCPUs (Intel Xeon).", "r²SCAN+rVV10 relaxation, 5 runs (20 atoms): from 46 s (12 k-points, 4 steps) to 8.4 min (24 k-points, 22 steps) on 16 vCPUs (Intel Xeon), summing to 15 min.", "r²SCAN+rVV10 single point with band energies, 2 runs (20 atoms, 24 k-points): 26 s (bands at 5 k-points) and 33 s (bands at 50 k-points) on 16 vCPUs (Intel Xeon).", "r²SCAN+rVV10+SOC single point with band energies (20 atoms, 12 k-points, bands at 11 k-points): 2.7 min on 16 vCPUs (Intel Xeon).", "Together these used 5.6 vCPU-hours."]}}